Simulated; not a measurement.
{"formula": "C18H14ClNO4", "space_group": "P-1", "property": "effective masses", "method": {"name": "r²SCAN+rVV10 without spin–orbit coupling or phonons, as the bare bands' conductivity masses, averaged over each edge's carriers at 300 K", "program": "The DFT code and BoltzTraP2 26.3.1"}, "notes": ["A carrier's mass is the harmonic mean over directions.", "The distance to the next band is the least at one k-point, among the states within 0.1 eV of the edge.", "A density-of-states mass gives the effective density of states at 300 K, and can lie under the conductivity mass where a band isn't parabolic.", "Values are capped at 50 mₑ. A heavier mass is only rough, and the interpolation's noise can make it far too light.", "Coordinates of k are in the reciprocal axes of the conventional cell.", "The remaining notes are on the crystal's structure and ground state.", "In a crystal of molecules, the gap in r²SCAN+rVV10 was typically 35 to 45% narrower than by G₀W₀ in our tests."], "structure": {"cell": {"a": 7.749, "b": 8.865, "c": 12.137, "alpha": 110.44, "beta": 96.5, "gamma": 104.45}, "sites": [["C", "2i", 0.0037, 0.1257, 0.2281], ["C", "2i", 0.025, 0.8587, 0.2049], ["C", "2i", 0.073, 0.7122, 0.1663], ["C", "2i", 0.0779, 0.9867, 0.1631], ["C", "2i", 0.1322, 0.9654, 0.7161], ["C", "2i", 0.1488, 0.2866, 0.325], ["C", "2i", 0.1783, 0.6955, 0.0794], ["C", "2i", 0.1825, 0.9686, 0.0769], ["C", "2i", 0.2314, 0.8206, 0.0347], ["C", "2i", 0.263, 0.2014, 0.4978], ["C", "2i", 0.2683, 0.3664, 0.254], ["C", "2i", 0.2862, 0.2581, 0.4061], ["C", "2i", 0.389, 0.7054, 0.5532], ["C", "2i", 0.4049, 0.5761, 0.7605], ["C", "2i", 0.4143, 0.188, 0.563], ["C", "2i", 0.4147, 0.7657, 0.4626], ["C", "2i", 0.4393, 0.5074, 0.8543], ["C", "2i", 0.4586, 0.3045, 0.3814], ["H", "2i", 0.0325, 0.5914, 0.6609], ["H", "2i", 0.0298, 0.6138, 0.1999], ["H", "2i", 0.0652, 0.8295, 0.8319], ["H", "2i", 0.1474, 0.8896, 0.6278], ["H", "2i", 0.1306, 0.1703, 0.5201], ["H", "2i", 0.2165, 0.5811, 0.0464], ["H", "2i", 0.2234, 0.0653, 0.0413], ["H", "2i", 0.2545, 0.6629, 0.5681], ["H", "2i", 0.3109, 0.8034, 0.9659], ["H", "2i", 0.2976, 0.7743, 0.4098], ["H", "2i", 0.3088, 0.4617, 0.8755], ["H", "2i", 0.4003, 0.1435, 0.635], ["H", "2i", 0.4636, 0.3941, 0.065], ["H", "2i", 0.499, 0.4052, 0.8227], ["O", "2i", 0.0622, 0.3969, 0.3926], ["O", "2i", 0.0805, 0.104, 0.711], ["O", "2i", 0.2114, 0.4141, 0.1798], ["O", "2i", 0.2553, 0.5864, 0.7275], ["N", "2i", 0.4487, 0.3679, 0.2882], ["Cl", "2i", 0.3614, 0.0437, 0.814]], "relaxed_in": "r²SCAN+rVV10", "starting_structure": "a measured one from the Crystallography Open Database"}, "values": {"electron_mass_mₑ": "over 50", "electron_masses_by_direction_mₑ": {"at 13° from the normal to the bc plane": 42, "at 28° from b": "over 50", "at 11° from c": "over 50"}, "electron_density_of_states_mass_mₑ": 17, "effective_density_of_conduction_states_at_300_K_per_cm3": 1.8e+21, "conduction_bottom_at": "zone-boundary point k = (0, 0, 0.5)", "distance_to_the_next_conduction_band_eV": 0.03, "hole_mass_mₑ": 3.1, "hole_masses_by_direction_mₑ": {"along a": 1.1, "at 15° from b": "over 50", "at 5° from the normal to the ab plane": "over 50"}, "hole_density_of_states_mass_mₑ": 7.1, "effective_density_of_valence_states_at_300_K_per_cm3": 4.7e+20, "valence_top_at": "zone-boundary point k = (0, 0.5, 0)", "distance_to_the_next_valence_band_eV": 0.01}, "ground_state": {"method": "r²SCAN+rVV10", "program": "dft", "energy_above_hull_meV_per_atom": 253, "magnetic_order": "none"}, "notes_on_the_results": {"notes": ["Electrons, whose edge lies at the zone-boundary point k = (0, 0, 0.5): 42.5 mₑ at 13° from the normal to the bc plane, 91 at 28° from b and 100 at 11° from c, with a harmonic mean of 68. Their density-of-states mass, with all bands and valleys, is 17.2 mₑ. At the edge's own wavevector, the next band lies 0.10 eV higher. Among the states within 0.1 eV of the edge, that vertical distance falls to about 0.03 eV.", "The valence band comes within 0.02 eV of its top at the zone-boundary point k = (0, 0, 0.5) too.", "Holes, whose edge lies at the zone-boundary point k = (0, 0.5, 0): 1.08 mₑ along a, 50 at 15° from b and 140 at 5° from the normal to the ab plane, with a harmonic mean of 3.14. Their band comes within 0.02 eV of that edge at the zone-boundary point k = (0, 0, 0.5), where the gap counts as direct. Their density-of-states mass, with all bands and valleys, is 7.10 mₑ. At the edge's own wavevector, the next band lies 0.09 eV lower. Among the states within 0.1 eV of the edge, that vertical distance falls to about 0.01 eV.", "The remaining notes are on the crystal's structure and ground state.", "Its volume ends 6% smaller than in the measured structure from which it began. The calculation leaves out thermal and zero-point expansion."], "on_the_method": {"known_error": "We have no test on crystals of molecules or on bands as narrow as its electrons' and holes', whose masses depend strongly on the functional, and whose real carriers often hop as small polarons."}}, "run_times": {"this_property": ["r²SCAN+rVV10 single point with band energies, 6 runs (76 atoms, 18 k-points): from 12 s (bands at 2 k-points) to 60 s (bands at 320 k-points) on 16 vCPUs, summing to 4.4 min.", "BoltzTraP2, band interpolation and Boltzmann transport (76 atoms, 6 bands, 560 irreducible k-points): 4 s on 4 vCPUs (AMD EPYC).", "Together these used 71 vCPU-minutes."]}}